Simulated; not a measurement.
{"series": "A molecule breaks one of a surface atom's bonds (the etchant: HF; the surface: α-cristobalite SiO₂(101) with 4.9 single silanols per nm²; the site: 1; the bond: to *O (a back bond); the atom's end groups: F; the atom's bonds to the solid: 3; the atom's replaced neighbours: 1 CH₂)", "what_changes": "the proton's relay", "about": "These values are gathered from the members' own records, and the series may have further members that aren't given here. A pair of members is compared in the methods that have both. The methods disagree on it if two put it in opposite orders, each by more than any stated margin, and it's otherwise too close to tell if one is within that margin. Signs are counted likewise. A percentage is null where the mean size is within the margin. Agreement between methods doesn't show that they're right.", "quantities": [{"quantity": "the barrier from the lowest earlier minimum on the surface to the saddle, in eV", "methods_and_checks": ["Plane-wave PAW DFT on slabs in VASP 6.6.1, with no zero-point terms. A learned potential proposed the structures, r²SCAN+rVV10 converged them, and any other method is a single point on those. Where 17 saddles from the same search were set against experiments, mostly for small molecules on silicon and metals, r²SCAN+rVV10's energy from the gas was off by 0.38 eV on average (70% of their mean size), and too low in 16. Against seven measured activation energies of eliminations from silanes, halodisilanes and germanes in the gas, r²SCAN+rVV10 with zero-point terms was off by 0.18 eV on average (8%), and missed our mark on the changes between like reactions (0.28 eV off, or about 100% of their mean size). On those molecules ωB97M-V (7%) and CCSD(T) (5%) met our marks. The highest step of one atom's removal didn't predict the measured activation energies of eight whole etches of Si and SiO₂, and missed our mark. Three of those, all by halogens or their atoms, had a stage for which no path to a stable product was found, and the other five were off by 0.8 eV on average (about 80%). These checks, and any counts of repeated searches, are from calculations in our DFT code, another code. The quickest 26 of 28 steps that were searched afresh in both codes had the same sort of outcome, though in one a search found only a part of the path. Their r²SCAN+rVV10 barriers and other energies differed by a mean 0.018 eV (under 2%), and by at most 0.05 eV but for two reaction energies (0.13 and 0.28 eV), whose searches probably found different products. The other 2 weren't compared. RPBE has no dispersion term, so can put a state that dispersion binds, as it does a large adsorbed molecule, far too high. The methods' agreement is therefore also counted without it. A value “on a cluster” is a hybrid's on the slab, corrected to the named method on a cluster that is cut from it, and so isn't independent of that hybrid's."], "members": [{"member": "HF", "note": "Its own record lists a doubt.", "r²SCAN+rVV10": 1.68, "CCSD(T) on a cluster": 2.0, "HSE06-D3(BJ)": 1.83, "rev-vdW-DF2": 1.66, "RPBE": 1.87, "ωB97M-V on a cluster": 1.85}, {"member": "H₂O", "r²SCAN+rVV10": 1.32, "CCSD(T) on a cluster": 1.59, "HSE06-D3(BJ)": 1.54, "rev-vdW-DF2": 1.34, "RPBE": 1.87, "ωB97M-V on a cluster": 1.46}, {"member": "NH₃", "note": "Its own record lists a doubt. In its adsorbed complex a proton is shared or has passed to a base.", "r²SCAN+rVV10": 1.37, "CCSD(T) on a cluster": 1.4, "HSE06-D3(BJ)": 1.45, "rev-vdW-DF2": 1.43, "RPBE": 1.47, "ωB97M-V on a cluster": 1.41}, {"member": "none", "r²SCAN+rVV10": 1.64, "CCSD(T) on a cluster": 1.82, "HSE06-D3(BJ)": 1.72, "rev-vdW-DF2": 1.58, "RPBE": 1.68, "ωB97M-V on a cluster": 1.72}], "agreement": {"margin": 0.03, "all methods but CCSD(T) on a cluster and RPBE and ωB97M-V on a cluster": {"on_each_member's_sign": {"agree": 4, "disagree": 0}, "on_each_pair's_order": {"agree": 5, "disagree": 1}}, "all methods": {"on_each_member's_sign": {"agree": 4, "disagree": 0}, "on_each_pair's_order": {"agree": 3, "disagree": 2, "too_close_to_tell": 1}}, "HSE06-D3(BJ) against r²SCAN+rVV10": {"on_each_member's_sign": {"agree": 4, "disagree": 0}, "on_each_pair's_order": {"agree": 5, "disagree": 1}, "mean_difference": 0.133, "mean_absolute_difference_as_percent_of_the_mean_size": 8.8, "mean_absolute_difference_in_changes_between_members_as_percent_of_their_mean_size": 36.3}, "rev-vdW-DF2 against r²SCAN+rVV10": {"on_each_member's_sign": {"agree": 4, "disagree": 0}, "on_each_pair's_order": {"agree": 6, "disagree": 0}, "mean_difference": 0.0, "mean_absolute_difference_as_percent_of_the_mean_size": 2.7, "mean_absolute_difference_in_changes_between_members_as_percent_of_their_mean_size": 29.6}, "CCSD(T) on a cluster against r²SCAN+rVV10": {"on_each_member's_sign": {"agree": 4, "disagree": 0}, "on_each_pair's_order": {"agree": 5, "disagree": 1}, "mean_difference": 0.2, "mean_absolute_difference_as_percent_of_the_mean_size": 13.3, "mean_absolute_difference_in_changes_between_members_as_percent_of_their_mean_size": 71.1}, "RPBE against r²SCAN+rVV10": {"on_each_member's_sign": {"agree": 4, "disagree": 0}, "on_each_pair's_order": {"agree": 3, "disagree": 2, "too_close_to_tell": 1}, "mean_difference": 0.22, "mean_absolute_difference_as_percent_of_the_mean_size": 14.6, "mean_absolute_difference_in_changes_between_members_as_percent_of_their_mean_size": 120.0}, "ωB97M-V on a cluster against r²SCAN+rVV10": {"on_each_member's_sign": {"agree": 4, "disagree": 0}, "on_each_pair's_order": {"agree": 5, "disagree": 1}, "mean_difference": 0.107, "mean_absolute_difference_as_percent_of_the_mean_size": 7.2, "mean_absolute_difference_in_changes_between_members_as_percent_of_their_mean_size": 33.3}}}, {"quantity": "the largest rise on the whole way from the reactants to the products, any desorption included, in eV", "methods_and_checks": ["Plane-wave PAW DFT on slabs in VASP 6.6.1, with no zero-point terms. A learned potential proposed the structures, r²SCAN+rVV10 converged them, and any other method is a single point on those. Where 17 saddles from the same search were set against experiments, mostly for small molecules on silicon and metals, r²SCAN+rVV10's energy from the gas was off by 0.38 eV on average (70% of their mean size), and too low in 16. Against seven measured activation energies of eliminations from silanes, halodisilanes and germanes in the gas, r²SCAN+rVV10 with zero-point terms was off by 0.18 eV on average (8%), and missed our mark on the changes between like reactions (0.28 eV off, or about 100% of their mean size). On those molecules ωB97M-V (7%) and CCSD(T) (5%) met our marks. The highest step of one atom's removal didn't predict the measured activation energies of eight whole etches of Si and SiO₂, and missed our mark. Three of those, all by halogens or their atoms, had a stage for which no path to a stable product was found, and the other five were off by 0.8 eV on average (about 80%). These checks, and any counts of repeated searches, are from calculations in our DFT code, another code. The quickest 26 of 28 steps that were searched afresh in both codes had the same sort of outcome, though in one a search found only a part of the path. Their r²SCAN+rVV10 barriers and other energies differed by a mean 0.018 eV (under 2%), and by at most 0.05 eV but for two reaction energies (0.13 and 0.28 eV), whose searches probably found different products. The other 2 weren't compared. RPBE has no dispersion term, so can put a state that dispersion binds, as it does a large adsorbed molecule, far too high. The methods' agreement is therefore also counted without it. A value “on a cluster” is a hybrid's on the slab, corrected to the named method on a cluster that is cut from it, and so isn't independent of that hybrid's."], "members": [{"member": "HF", "note": "Its own record lists a doubt.", "r²SCAN+rVV10": 1.68, "CCSD(T) on a cluster": 2.0, "HSE06-D3(BJ)": 1.83, "rev-vdW-DF2": 1.66, "RPBE": 1.87, "ωB97M-V on a cluster": 1.85}, {"member": "H₂O", "note": "It includes the relay's own desorption. In r²SCAN+rVV10 its surface after the step lies 0.56 eV above the lowest product found, so a better way to the gas may need up to that much less.", "r²SCAN+rVV10": 1.44, "CCSD(T) on a cluster": 1.59, "HSE06-D3(BJ)": 1.54, "rev-vdW-DF2": 1.47, "RPBE": 1.87, "ωB97M-V on a cluster": 1.46}, {"member": "NH₃", "note": "Its own record lists a doubt. In its adsorbed complex a proton is shared or has passed to a base. It includes the relay's own desorption. In r²SCAN+rVV10 its surface after the step lies 0.56 eV above the lowest product found, so a better way to the gas may need up to that much less.", "r²SCAN+rVV10": 2.01, "CCSD(T) on a cluster": 1.92, "HSE06-D3(BJ)": 2.04, "rev-vdW-DF2": 2.05, "RPBE": 1.6, "ωB97M-V on a cluster": 1.97}, {"member": "none", "r²SCAN+rVV10": 1.64, "CCSD(T) on a cluster": 1.82, "HSE06-D3(BJ)": 1.72, "rev-vdW-DF2": 1.58, "RPBE": 1.68, "ωB97M-V on a cluster": 1.72}], "agreement": {"margin": 0.03, "all methods but CCSD(T) on a cluster and RPBE and ωB97M-V on a cluster": {"on_each_member's_sign": {"agree": 4, "disagree": 0}, "on_each_pair's_order": {"agree": 6, "disagree": 0}}, "all methods": {"on_each_member's_sign": {"agree": 4, "disagree": 0}, "on_each_pair's_order": {"agree": 1, "disagree": 4, "too_close_to_tell": 1}}, "HSE06-D3(BJ) against r²SCAN+rVV10": {"on_each_member's_sign": {"agree": 4, "disagree": 0}, "on_each_pair's_order": {"agree": 6, "disagree": 0}, "mean_difference": 0.09, "mean_absolute_difference_as_percent_of_the_mean_size": 5.3, "mean_absolute_difference_in_changes_between_members_as_percent_of_their_mean_size": 21.7}, "rev-vdW-DF2 against r²SCAN+rVV10": {"on_each_member's_sign": {"agree": 4, "disagree": 0}, "on_each_pair's_order": {"agree": 6, "disagree": 0}, "mean_difference": -0.0025, "mean_absolute_difference_as_percent_of_the_mean_size": 2.2, "mean_absolute_difference_in_changes_between_members_as_percent_of_their_mean_size": 20.0}, "CCSD(T) on a cluster against r²SCAN+rVV10": {"on_each_member's_sign": {"agree": 4, "disagree": 0}, "on_each_pair's_order": {"agree": 5, "disagree": 1}, "mean_difference": 0.14, "mean_absolute_difference_as_percent_of_the_mean_size": 10.9, "mean_absolute_difference_in_changes_between_members_as_percent_of_their_mean_size": 72.0}, "RPBE against r²SCAN+rVV10": {"on_each_member's_sign": {"agree": 4, "disagree": 0}, "on_each_pair's_order": {"agree": 1, "disagree": 4, "too_close_to_tell": 1}, "mean_difference": 0.0625, "mean_absolute_difference_as_percent_of_the_mean_size": 15.8, "mean_absolute_difference_in_changes_between_members_as_percent_of_their_mean_size": 152.6}, "ωB97M-V on a cluster against r²SCAN+rVV10": {"on_each_member's_sign": {"agree": 4, "disagree": 0}, "on_each_pair's_order": {"agree": 6, "disagree": 0}, "mean_difference": 0.0575, "mean_absolute_difference_as_percent_of_the_mean_size": 4.6, "mean_absolute_difference_in_changes_between_members_as_percent_of_their_mean_size": 39.4}}}, {"quantity": "the saddle's energy from the gas, in eV", "methods_and_checks": ["Plane-wave PAW DFT on slabs in VASP 6.6.1, with no zero-point terms. A learned potential proposed the structures, r²SCAN+rVV10 converged them, and any other method is a single point on those. Where 17 saddles from the same search were set against experiments, mostly for small molecules on silicon and metals, r²SCAN+rVV10's energy from the gas was off by 0.38 eV on average (70% of their mean size), and too low in 16. Against seven measured activation energies of eliminations from silanes, halodisilanes and germanes in the gas, r²SCAN+rVV10 with zero-point terms was off by 0.18 eV on average (8%), and missed our mark on the changes between like reactions (0.28 eV off, or about 100% of their mean size). On those molecules ωB97M-V (7%) and CCSD(T) (5%) met our marks. The highest step of one atom's removal didn't predict the measured activation energies of eight whole etches of Si and SiO₂, and missed our mark. Three of those, all by halogens or their atoms, had a stage for which no path to a stable product was found, and the other five were off by 0.8 eV on average (about 80%). These checks, and any counts of repeated searches, are from calculations in our DFT code, another code. The quickest 26 of 28 steps that were searched afresh in both codes had the same sort of outcome, though in one a search found only a part of the path. Their r²SCAN+rVV10 barriers and other energies differed by a mean 0.018 eV (under 2%), and by at most 0.05 eV but for two reaction energies (0.13 and 0.28 eV), whose searches probably found different products. The other 2 weren't compared. RPBE has no dispersion term, so can put a state that dispersion binds, as it does a large adsorbed molecule, far too high. The methods' agreement is therefore also counted without it. A value “on a cluster” is a hybrid's on the slab, corrected to the named method on a cluster that is cut from it, and so isn't independent of that hybrid's."], "members": [{"member": "HF", "note": "Its own record lists a doubt.", "r²SCAN+rVV10": 0.28, "CCSD(T) on a cluster": 0.76, "HSE06-D3(BJ)": 0.56, "rev-vdW-DF2": 0.37, "RPBE": 1.17, "ωB97M-V on a cluster": 0.58}, {"member": "H₂O", "r²SCAN+rVV10": 0.01, "CCSD(T) on a cluster": 0.41, "HSE06-D3(BJ)": 0.29, "rev-vdW-DF2": 0.13, "RPBE": 1.08, "ωB97M-V on a cluster": 0.25}, {"member": "NH₃", "note": "Its own record lists a doubt. In its adsorbed complex a proton is shared or has passed to a base.", "r²SCAN+rVV10": -0.51, "CCSD(T) on a cluster": -0.24, "HSE06-D3(BJ)": -0.31, "rev-vdW-DF2": -0.36, "RPBE": 0.44, "ωB97M-V on a cluster": -0.35}, {"member": "none", "r²SCAN+rVV10": 0.91, "CCSD(T) on a cluster": 1.15, "HSE06-D3(BJ)": 1.03, "rev-vdW-DF2": 0.91, "RPBE": 1.26, "ωB97M-V on a cluster": 1.02}], "agreement": {"margin": 0.03, "all methods but CCSD(T) on a cluster and RPBE and ωB97M-V on a cluster": {"on_each_member's_sign": {"agree": 3, "disagree": 0, "too_close_to_tell": 1}, "on_each_pair's_order": {"agree": 6, "disagree": 0}}, "all methods": {"on_each_member's_sign": {"agree": 2, "disagree": 1, "too_close_to_tell": 1}, "on_each_pair's_order": {"agree": 6, "disagree": 0}}, "HSE06-D3(BJ) against r²SCAN+rVV10": {"on_each_member's_sign": {"agree": 3, "disagree": 0, "too_close_to_tell": 1}, "on_each_pair's_order": {"agree": 6, "disagree": 0}, "mean_difference": 0.22, "mean_absolute_difference_as_percent_of_the_mean_size": 51.5, "mean_absolute_difference_in_changes_between_members_as_percent_of_their_mean_size": 12.4}, "rev-vdW-DF2 against r²SCAN+rVV10": {"on_each_member's_sign": {"agree": 3, "disagree": 0, "too_close_to_tell": 1}, "on_each_pair's_order": {"agree": 6, "disagree": 0}, "mean_difference": 0.09, "mean_absolute_difference_as_percent_of_the_mean_size": 21.1, "mean_absolute_difference_in_changes_between_members_as_percent_of_their_mean_size": 10.6}, "CCSD(T) on a cluster against r²SCAN+rVV10": {"on_each_member's_sign": {"agree": 3, "disagree": 0, "too_close_to_tell": 1}, "on_each_pair's_order": {"agree": 6, "disagree": 0}, "mean_difference": 0.347, "mean_absolute_difference_as_percent_of_the_mean_size": 81.3, "mean_absolute_difference_in_changes_between_members_as_percent_of_their_mean_size": 18.8}, "RPBE against r²SCAN+rVV10": {"on_each_member's_sign": {"agree": 2, "disagree": 1, "too_close_to_tell": 1}, "on_each_pair's_order": {"agree": 6, "disagree": 0}, "mean_difference": 0.815, "mean_absolute_difference_as_percent_of_the_mean_size": 190.6, "mean_absolute_difference_in_changes_between_members_as_percent_of_their_mean_size": 49.0}, "ωB97M-V on a cluster against r²SCAN+rVV10": {"on_each_member's_sign": {"agree": 3, "disagree": 0, "too_close_to_tell": 1}, "on_each_pair's_order": {"agree": 6, "disagree": 0}, "mean_difference": 0.202, "mean_absolute_difference_as_percent_of_the_mean_size": 47.4, "mean_absolute_difference_in_changes_between_members_as_percent_of_their_mean_size": 14.3}}}, {"quantity": "the adsorption energy, in eV", "methods_and_checks": ["Plane-wave PAW DFT on slabs in VASP 6.6.1, with no zero-point terms. A learned potential proposed the structures, r²SCAN+rVV10 converged them, and any other method is a single point on those. Where 17 saddles from the same search were set against experiments, mostly for small molecules on silicon and metals, r²SCAN+rVV10's energy from the gas was off by 0.38 eV on average (70% of their mean size), and too low in 16. Against seven measured activation energies of eliminations from silanes, halodisilanes and germanes in the gas, r²SCAN+rVV10 with zero-point terms was off by 0.18 eV on average (8%), and missed our mark on the changes between like reactions (0.28 eV off, or about 100% of their mean size). On those molecules ωB97M-V (7%) and CCSD(T) (5%) met our marks. The highest step of one atom's removal didn't predict the measured activation energies of eight whole etches of Si and SiO₂, and missed our mark. Three of those, all by halogens or their atoms, had a stage for which no path to a stable product was found, and the other five were off by 0.8 eV on average (about 80%). These checks, and any counts of repeated searches, are from calculations in our DFT code, another code. The quickest 26 of 28 steps that were searched afresh in both codes had the same sort of outcome, though in one a search found only a part of the path. Their r²SCAN+rVV10 barriers and other energies differed by a mean 0.018 eV (under 2%), and by at most 0.05 eV but for two reaction energies (0.13 and 0.28 eV), whose searches probably found different products. The other 2 weren't compared. RPBE has no dispersion term, so can put a state that dispersion binds, as it does a large adsorbed molecule, far too high. The methods' agreement is therefore also counted without it. A value “on a cluster” is a hybrid's on the slab, corrected to the named method on a cluster that is cut from it, and so isn't independent of that hybrid's."], "members": [{"member": "HF", "note": "Its own record lists a doubt.", "r²SCAN+rVV10": -1.4, "CCSD(T) on a cluster": -1.24, "HSE06-D3(BJ)": -1.27, "rev-vdW-DF2": -1.29, "RPBE": -0.71, "ωB97M-V on a cluster": -1.28}, {"member": "H₂O", "r²SCAN+rVV10": -1.31, "CCSD(T) on a cluster": -1.18, "HSE06-D3(BJ)": -1.26, "rev-vdW-DF2": -1.21, "RPBE": -0.79, "ωB97M-V on a cluster": -1.22}, {"member": "NH₃", "note": "Its own record lists a doubt. In its adsorbed complex a proton is shared or has passed to a base.", "r²SCAN+rVV10": -1.88, "CCSD(T) on a cluster": -1.64, "HSE06-D3(BJ)": -1.76, "rev-vdW-DF2": -1.79, "RPBE": -1.03, "ωB97M-V on a cluster": -1.76}, {"member": "none", "r²SCAN+rVV10": -0.73, "CCSD(T) on a cluster": -0.68, "HSE06-D3(BJ)": -0.69, "rev-vdW-DF2": -0.66, "RPBE": -0.42, "ωB97M-V on a cluster": -0.69}], "agreement": {"margin": 0.03, "all methods but CCSD(T) on a cluster and RPBE and ωB97M-V on a cluster": {"on_each_member's_sign": {"agree": 4, "disagree": 0}, "on_each_pair's_order": {"agree": 5, "disagree": 0, "too_close_to_tell": 1}}, "all methods": {"on_each_member's_sign": {"agree": 4, "disagree": 0}, "on_each_pair's_order": {"agree": 5, "disagree": 1}}, "HSE06-D3(BJ) against r²SCAN+rVV10": {"on_each_member's_sign": {"agree": 4, "disagree": 0}, "on_each_pair's_order": {"agree": 5, "disagree": 0, "too_close_to_tell": 1}, "mean_difference": 0.085, "mean_absolute_difference_as_percent_of_the_mean_size": 6.4, "mean_absolute_difference_in_changes_between_members_as_percent_of_their_mean_size": 9.6}, "rev-vdW-DF2 against r²SCAN+rVV10": {"on_each_member's_sign": {"agree": 4, "disagree": 0}, "on_each_pair's_order": {"agree": 6, "disagree": 0}, "mean_difference": 0.0925, "mean_absolute_difference_as_percent_of_the_mean_size": 7.0, "mean_absolute_difference_in_changes_between_members_as_percent_of_their_mean_size": 3.7}, "CCSD(T) on a cluster against r²SCAN+rVV10": {"on_each_member's_sign": {"agree": 4, "disagree": 0}, "on_each_pair's_order": {"agree": 6, "disagree": 0}, "mean_difference": 0.145, "mean_absolute_difference_as_percent_of_the_mean_size": 10.9, "mean_absolute_difference_in_changes_between_members_as_percent_of_their_mean_size": 16.9}, "RPBE against r²SCAN+rVV10": {"on_each_member's_sign": {"agree": 4, "disagree": 0}, "on_each_pair's_order": {"agree": 5, "disagree": 1}, "mean_difference": 0.592, "mean_absolute_difference_as_percent_of_the_mean_size": 44.5, "mean_absolute_difference_in_changes_between_members_as_percent_of_their_mean_size": 50.6}, "ωB97M-V on a cluster against r²SCAN+rVV10": {"on_each_member's_sign": {"agree": 4, "disagree": 0}, "on_each_pair's_order": {"agree": 6, "disagree": 0}, "mean_difference": 0.0925, "mean_absolute_difference_as_percent_of_the_mean_size": 7.0, "mean_absolute_difference_in_changes_between_members_as_percent_of_their_mean_size": 7.6}}}, {"quantity": "the reaction energy, in eV", "methods_and_checks": ["Plane-wave PAW DFT on slabs in VASP 6.6.1, with no zero-point terms. A learned potential proposed the structures, r²SCAN+rVV10 converged them, and any other method is a single point on those. Where 17 saddles from the same search were set against experiments, mostly for small molecules on silicon and metals, r²SCAN+rVV10's energy from the gas was off by 0.38 eV on average (70% of their mean size), and too low in 16. Against seven measured activation energies of eliminations from silanes, halodisilanes and germanes in the gas, r²SCAN+rVV10 with zero-point terms was off by 0.18 eV on average (8%), and missed our mark on the changes between like reactions (0.28 eV off, or about 100% of their mean size). On those molecules ωB97M-V (7%) and CCSD(T) (5%) met our marks. The highest step of one atom's removal didn't predict the measured activation energies of eight whole etches of Si and SiO₂, and missed our mark. Three of those, all by halogens or their atoms, had a stage for which no path to a stable product was found, and the other five were off by 0.8 eV on average (about 80%). These checks, and any counts of repeated searches, are from calculations in our DFT code, another code. The quickest 26 of 28 steps that were searched afresh in both codes had the same sort of outcome, though in one a search found only a part of the path. Their r²SCAN+rVV10 barriers and other energies differed by a mean 0.018 eV (under 2%), and by at most 0.05 eV but for two reaction energies (0.13 and 0.28 eV), whose searches probably found different products. The other 2 weren't compared. RPBE has no dispersion term, so can put a state that dispersion binds, as it does a large adsorbed molecule, far too high. The methods' agreement is therefore also counted without it. A value “on a cluster” is a hybrid's on the slab, corrected to the named method on a cluster that is cut from it, and so isn't independent of that hybrid's. A relay comes back unchanged, so it can't change this energy. Any differences here only show which forms of the surface and the product each case's search found."], "members": [{"member": "HF", "note": "Its own record lists a doubt. It's to the lowest product found, which is at another bond or site than the path. The path's own is +0.09 eV in r²SCAN+rVV10.", "r²SCAN+rVV10": -0.43, "HSE06-D3(BJ)": -0.3, "rev-vdW-DF2": -0.33, "RPBE": -0.04}, {"member": "H₂O", "note": "It's to the lowest product found, which is at another bond or site than the path. The path's own is +0.13 eV in r²SCAN+rVV10.", "r²SCAN+rVV10": -0.43, "HSE06-D3(BJ)": -0.29, "rev-vdW-DF2": -0.33, "RPBE": -0.04}, {"member": "NH₃", "note": "Its own record lists a doubt. In its adsorbed complex a proton is shared or has passed to a base. It's to the lowest product found, which is at another bond or site than the path. The path's own is +0.13 eV in r²SCAN+rVV10.", "r²SCAN+rVV10": -0.43, "HSE06-D3(BJ)": -0.29, "rev-vdW-DF2": -0.33, "RPBE": -0.04}, {"member": "none", "note": "It's to the lowest product found, which is at another bond or site than the path. The path's own is +0.09 eV in r²SCAN+rVV10.", "r²SCAN+rVV10": -0.43, "HSE06-D3(BJ)": -0.29, "rev-vdW-DF2": -0.33, "RPBE": -0.04}], "agreement": {"margin": 0.03, "all methods but RPBE": {"on_each_member's_sign": {"agree": 4, "disagree": 0}, "on_each_pair's_order": {"agree": 0, "disagree": 0, "too_close_to_tell": 6}}, "all methods": {"on_each_member's_sign": {"agree": 4, "disagree": 0}, "on_each_pair's_order": {"agree": 0, "disagree": 0, "too_close_to_tell": 6}}, "HSE06-D3(BJ) against r²SCAN+rVV10": {"on_each_member's_sign": {"agree": 4, "disagree": 0}, "on_each_pair's_order": {"agree": 0, "disagree": 0, "too_close_to_tell": 6}, "mean_difference": 0.138, "mean_absolute_difference_as_percent_of_the_mean_size": 32.0, "mean_absolute_difference_in_changes_between_members_as_percent_of_their_mean_size": null}, "rev-vdW-DF2 against r²SCAN+rVV10": {"on_each_member's_sign": {"agree": 4, "disagree": 0}, "on_each_pair's_order": {"agree": 0, "disagree": 0, "too_close_to_tell": 6}, "mean_difference": 0.1, "mean_absolute_difference_as_percent_of_the_mean_size": 23.3, "mean_absolute_difference_in_changes_between_members_as_percent_of_their_mean_size": null}, "RPBE against r²SCAN+rVV10": {"on_each_member's_sign": {"agree": 4, "disagree": 0}, "on_each_pair's_order": {"agree": 0, "disagree": 0, "too_close_to_tell": 6}, "mean_difference": 0.39, "mean_absolute_difference_as_percent_of_the_mean_size": 90.7, "mean_absolute_difference_in_changes_between_members_as_percent_of_their_mean_size": null}}}]}